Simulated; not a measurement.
{"formula": "AgSb2As", "space_group": "P4mm", "property": "relaxed structure and formation energy", "method": {"name": "r²SCAN", "program": "dft", "known_error": "On compounds other than oxides and halides in our tests, it missed measured formation enthalpies by 0.06 eV per atom and volumes by 1.6% on average. Its competing phases and elements may have used any of our builds. Put on one zero, their energies agreed within 0.13 meV per atom in nine of ten, but about one magnetic run in fifty ended in another state."}, "notes": ["A learned potential took the relaxation's first steps, and DFT finished it. No distortion of lower symmetry was looked for, except any that an order of spins or orbitals brings, so the crystal may be unstable against one.", "The values with spin–orbit coupling rest on a further run, with no atom moved. All the others leave it out.", "The hull is built from a list of measured and predicted phases of these elements, in the same method. Most of those were relaxed by a learned potential and then loosely by DFT, which in a few left the potential's cell as it was.", "In our tests the cohesive energies of 22 transition metals missed by 0.4 eV per atom on average, and a compound carries its elements' errors in proportion.", "The states at the Fermi level are averaged over about 0.1 eV.", "A label such as Sb1 counts that element's sites, in the structure's order.", "The formation energy is relative to fcc Ag, rhombohedral Sb and black As (not its usual form).", "Our list of phases has no other structure of this formula, so none was compared."], "values": {"formation_energy_eV_per_atom": 0.129, "energy_above_hull_meV_per_atom": 129, "cohesive_energy_eV_per_atom": 2.58, "band_gap_eV": 0.0, "states_at_fermi_level_per_eV_per_atom": 0.35, "unenhanced_sommerfeld_coefficient_mJ_per_K2_per_mol_of_atoms": 0.84, "density_g_per_cm3": 7.28, "volume_Å3_per_atom": 24.31, "magnetic_order": "none", "formation_energy_with_spin_orbit_eV_per_atom": 0.127, "band_gap_with_spin_orbit_eV": 0.0, "states_at_fermi_level_with_spin_orbit_per_eV_per_atom": 0.36, "dimensions_of_bonding": 3, "is_polar": true, "nearest_neighbours_Å": {"Sb–As": 2.65, "Ag–Sb": 2.89}, "neighbours": {"Ag": "6 Sb (4 at 2.89, 1 at 2.90 and 1 at 2.93 Å) [octahedron]", "Sb1": "4 As at 2.89 Å and 2 Ag at 2.90 and 2.93 Å [SbAs₄, all to one side, with angles of 90 and 174°]", "Sb2": "2 As at 2.65 and 3.18 Å and 4 Ag at 2.89 Å", "As": "6 Sb (1 at 2.65, 4 at 2.89 and 1 at 3.18 Å)"}, "lowest_mixture_of_other_formulas": [{"formula": "SbAs", "space_group": "R3m", "share_of_atoms": 0.5, "formation_energy_eV_per_atom": 0.0, "structure_is_from": "the Materials Project"}, {"formula": "Ag", "share_of_atoms": 0.25}, {"formula": "Sb", "share_of_atoms": 0.25}], "energy_above_that_mixture_meV_per_atom": 129}, "structure": {"cell": {"a": 4.083, "c": 5.833}, "sites": [["Ag", "1a", 0, 0, 0], ["Sb", "1a", 0, 0, 0.4973], ["Sb", "1b", 0.5, 0.5, 0.9777], ["As", "1b", 0.5, 0.5, 0.5232]], "relaxed_in": "r²SCAN", "before_relaxation": {"source": "a calculated one from the Alexandria database", "space_group": "P4mm", "cell": {"a": 4.11, "c": 5.8}, "sites": [["Ag", "1a", 0, 0, 0], ["Sb", "1a", 0, 0, 0.499], ["Sb", "1b", 0.5, 0.5, 0.9899], ["As", "1b", 0.5, 0.5, 0.5073]]}}, "notes_on_the_results": {"notes": ["Through its 4 As, Sb1 shares edges with 4 Sb, and corners with 12 Sb (Sb–As–Sb 87 to 174°). Through its 2 As, Sb2 shares corners with 10 Sb (Sb–As–Sb 87 to 180°). That count leaves out Ag.", "No moments survive from a start with parallel spins."]}, "run_times": {"relaxation_and_ground_state": ["The learned potential PET-MAD, first guess at the structure, which DFT may not use (4 atoms): 12 s on 4 vCPUs (Intel Xeon).", "r²SCAN single point, 3 runs (4 atoms): from 6 s (360 k-points, light settings) to 18 s (360 k-points, spin-polarised, light settings) on 4 vCPUs (Intel Xeon Platinum 8488C), summing to 31 s.", "r²SCAN relaxation, 2 runs (4 atoms, 7 steps): 10 s (392 k-points) and 51 s (2,048 k-points) on 4 vCPUs.", "r²SCAN single point with band energies (4 atoms, 490 k-points, bands at 205 k-points): 36 s on 4 vCPUs (AMD EPYC 7R43).", "r²SCAN single point with density of states (4 atoms, 1,372 k-points): 19 s on 4 vCPUs (Intel Xeon 6975P-C).", "r²SCAN+SOC single point with density of states (4 atoms, 1,372 k-points): 64 s on 4 vCPUs (Intel Xeon 6975P-C).", "Together these used 15 vCPU-minutes."]}}